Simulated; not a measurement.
{"reaction": "GaH2(tBu) → GaH3 + Me2C=CH2", "what": "β-Hydride elimination from tBu in (tert-butyl)dihydridogallium, in the gas", "ligands": {"tBu": "tert-butyl"}, "about": "Each species is calculated as one uncharged molecule in vacuum, in its lowest form found, whatever its form in a real solid, liquid or vapour. Molecules are chosen to fill series, and some have never been made.", "series": ["β-Hydride elimination from tBu in MH2(tBu), in the gas", "β-Hydride elimination from X in GaH2X, in the gas", "β-Hydride elimination from tBu in Ga(tBu)Z2, in the gas"], "method": {"program": "The DFT code, in Gaussian basis sets, with all electrons and scalar relativity (X2C).", "structures": "Shapes, conformers and spins were searched with the learned potential OrbMol-v2. The lowest few of each spin were then relaxed in PBE0-D3(BJ), which also gave the harmonic vibrations. That used x2c-TZVPPall on C and H, and the energies' basis on other atoms.", "energies": "Single points on those structures, each with a search for lower electronic states, in x2c-TZVPPall (quadruple zeta from K on) with added diffuse functions, and with no counterpoise correction. Open shells are unrestricted, and so is a singlet where that lowers it. Each species has the spin that is lowest in ωB97M-V, which is the main method. ωB97M(2) is a double hybrid.", "CCSD(T)": "On restricted Hartree–Fock orbitals, in x2c-TZVPPall, plus MP2's change on going to x2c-QZVPPall with added diffuse functions. Hf to Hg instead have cc-pwCVTZ-PP and cc-pwCVQZ-PP, with core potentials. The valence is correlated, with any shells just under it, and the rest is frozen. It isn't extrapolated to a complete basis.", "thermal_terms": "An ideal gas at 1 bar, of rigid rotors with PBE0-D3(BJ)'s unscaled harmonic vibrations. The entropy of modes under about 100 cm⁻¹ is damped by Grimme's formula. Only one conformer counts, so entropies and free energies of floppy molecules are rough. All the methods share these terms, and the spin–orbit shift.", "charges_and_bond_orders": "Intrinsic charges and spin populations come from the DFT code's own form of intrinsic atomic orbitals, and bond orders are Wiberg–Mayer indices in similar orbitals.", "spin_orbit_coupling": "Only degenerate radicals' first-order lowering is counted, from their PBE0 orbitals, or for a free atom from the DFT code's built-in PBE atom."}, "check_against_measurements": "This kind of step is unchecked, as the check had no such case. On 16 measured enthalpies of reductive elimination (of H2, CH4, SiH4 or a halogen, mostly from groups 13 and 14), ωB97M-V is off by a mean of 11 kJ/mol (3.7%), and passes the marks that were set beforehand.", "check_of_the_search": "Of 139 random reactions that were searched again, with 2.5 times the effort and other random starts, 0 of 263 species and 2 of 32 saddles came out over 4 kJ/mol lower. The largest fall in a barrier was 41 kJ/mol (13%). The reaction enthalpies moved by a mean of 0.1 kJ/mol (0.04%). That leaves out 1 whose repeat hadn't ended.", "products_less_reactants": {"enthalpy_at_298_K_kJ_per_mol": {"ωB97M-V": 80.4, "PBE0-D3(BJ)": 89.9, "r²SCAN-D4": 82.5, "ωB97M(2)": 83.8, "CCSD(T)": 84.0}, "agreement": "The 5 values agree on its sign. They span 10 kJ/mol, or 12% of ωB97M-V's.", "its_parts_kJ_per_mol": {"ωB97M-V electronic energy": 95.5, "spin–orbit shift": 0.0, "PBE0-D3(BJ) zero-point energy": -17.0, "heating to 298 K": 1.9}, "PBE0-D3(BJ)_entropy_at_298_K_J_per_mol_K": 130, "ωB97M-V_Gibbs_energy_at_1_bar_kJ_per_mol": {"298 K": 42, "500 K": 14, "700 K": -12}, "D3(BJ)_dispersion's_part_of_PBE0's_value_kJ_per_mol": 10.6}, "barrier": {"path": "One step, in the reactant's spin, in which a hydrogen moves from the ligand's β carbon to the centre, through a four-membered ring. No other mechanism was searched, and one may be faster.", "search": "It's the lowest found in 16 tries with the learned potential OrbMol-v2, refined in PBE0-D3(BJ). It was followed downhill to both sides in PBE0-D3(BJ) too.", "check_against_measurements": "A check on 9 measured activation energies (of β-hydride elimination from alkyls of B, Al and Ga, and of the decay of SiH4, Si2H6 and GeH4) missed its marks, as only 5 gave a saddle in PBE0. With ωB97M-V added for such saddles, 9 of the same cases give one, and ωB97M-V is off by a mean of 10 kJ/mol (6.3%), and most on Si2H6, whose saddle lies under its products. Its changes between like molecules are 83% off, and too few are clear for a verdict.", "from_the_separate_reactants_to_the_saddle_without_tunnelling": {"enthalpy_at_298_K_kJ_per_mol": {"ωB97M-V": 136.9, "PBE0-D3(BJ)": 128.2, "r²SCAN-D4": 115.4, "ωB97M(2)": 137.7, "CCSD(T)": 135.1}, "agreement": "The 5 values agree on its sign. They span 22 kJ/mol, or 16% of ωB97M-V's.", "its_parts_kJ_per_mol": {"ωB97M-V electronic energy": 147.7, "spin–orbit shift": 0.0, "PBE0-D3(BJ) zero-point energy": -8.2, "heating to 298 K": -2.6}, "PBE0-D3(BJ)_entropy_at_298_K_J_per_mol_K": -27, "ωB97M-V_Gibbs_energy_at_1_bar_kJ_per_mol": {"298 K": 145, "500 K": 149, "700 K": 154}, "D3(BJ)_dispersion's_part_of_PBE0's_value_kJ_per_mol": -0.2}, "saddle_in_PBE0-D3(BJ)": {"imaginary_wavenumber_cm⁻¹": 888, "breaking": [{"bond": "C–H", "length_Å": 1.653, "order": 0.32}, {"bond": "Ga–C", "length_Å": 2.154, "order": 0.52}], "forming": [{"bond": "Ga–H", "length_Å": 1.666, "order": 0.55}], "moving_hydrogen's_intrinsic_charge_e": -0.06, "centre's_intrinsic_charge_e": 0.34, "atoms_Å": "Ga 0.000 0.000 0.000; H -1.306 0.767 0.260; H 0.375 -1.268 -0.783; C 1.685 -1.454 2.081; C 1.045 -0.101 1.881; C 1.741 0.864 1.119; C 0.173 0.375 3.019; H 2.352 -1.438 2.952; H 2.273 -1.759 1.214; H 0.939 -2.231 2.261; H 1.614 1.918 1.342; H 2.695 0.609 0.672; H 1.142 1.147 -0.396; H -0.630 -0.332 3.235; H 0.766 0.482 3.936; H -0.288 1.340 2.803"}}, "rates": {"method": "Transition-state theory for this one path, with no tunnelling or recrossing. It's capped where the step or its reverse would outrun the collisions of hard spheres 5 Å across. It's the forward rate alone, in the high-pressure limit, so a small molecule at a reactor's pressure can be far slower, and a surface far faster. The rates aren't checked against measurements, and an error of 10 kJ/mol changes one 8-fold at 300 °C. The methods share their entropies, whose error can be tenfold too, and isn't in the spread.", "200 °C": {"log10_of_the_rate_per_s": {"ωB97M-V": -3.4, "PBE0-D3(BJ)": -2.5, "r²SCAN-D4": -1.1, "ωB97M(2)": -3.5, "CCSD(T)": -3.2}, "spread_across_methods_in_powers_of_ten": 2.5, "in_ωB97M-V": {"set_by": "the saddle", "ΔH_kJ_per_mol": 136, "log10_of_the_prefactor_of_exp(−ΔH/RT)_per_s": 11.6}}, "300 °C": {"log10_of_the_rate_per_s": {"ωB97M-V": -0.7, "PBE0-D3(BJ)": 0.1, "r²SCAN-D4": 1.3, "ωB97M(2)": -0.8, "CCSD(T)": -0.5}, "spread_across_methods_in_powers_of_ten": 2.0, "in_ωB97M-V": {"set_by": "the saddle", "ΔH_kJ_per_mol": 136, "log10_of_the_prefactor_of_exp(−ΔH/RT)_per_s": 11.7}}, "400 °C": {"log10_of_the_rate_per_s": {"ωB97M-V": 1.3, "PBE0-D3(BJ)": 1.9, "r²SCAN-D4": 2.9, "ωB97M(2)": 1.2, "CCSD(T)": 1.4}, "spread_across_methods_in_powers_of_ten": 1.7, "in_ωB97M-V": {"set_by": "the saddle", "ΔH_kJ_per_mol": 135, "log10_of_the_prefactor_of_exp(−ΔH/RT)_per_s": 11.7}}}, "species": [{"species": "GaH2(tBu)", "name": "(tert-butyl)dihydridogallium", "formula": "C4H11Ga", "spin": "singlet", "starts_relaxed": {"by the learned potential": 24, "by DFT, until clearly higher": 1}, "in_PBE0-D3(BJ)": {"bonds_to_the_centre": [{"ligand": "H", "count": 2, "distances_Å": {"Ga–H": 1.563}, "bond_order": 0.94, "relaxed_force_constant_N_per_m": 217, "ligand's_intrinsic_charge_e": -0.16}, {"ligand": "tBu", "count": 1, "distances_Å": {"Ga–C": 1.985}, "bond_order": 0.83, "relaxed_force_constant_N_per_m": 209, "ligand's_intrinsic_charge_e": -0.25}], "angles_degrees": {"C–Ga–H": [119, 121], "H–Ga–H": [120]}, "centre's_charge_e": {"intrinsic": 0.57, "Bader": 1.2}, "dipole_moment_D": 0.7, "highest_filled_level_eV": -6.96, "orbital_gap_eV": 5.54, "zero_point_energy_kJ_per_mol": 349.6, "entropy_at_298_K_J_per_mol_K": 378, "strongest_harmonic_infrared_bands_[cm⁻¹,km/mol]": [[594, 92], [753, 208], [1942, 460], [3002, 145], [3106, 54]], "atoms_Å": "Ga 0.000 0.000 0.000; H -1.449 0.578 -0.086; H 0.553 -0.870 -1.175; C 1.933 -0.859 1.964; C 1.184 0.400 1.542; C 2.187 1.444 1.052; C 0.396 0.960 2.719; H 2.641 -0.627 2.771; H 2.506 -1.290 1.140; H 1.258 -1.632 2.342; H 2.890 1.697 1.857; H 2.781 1.082 0.208; H 1.702 2.377 0.750; H -0.328 0.239 3.107; H 1.073 1.219 3.545; H -0.154 1.865 2.450"}}, {"species": "GaH3", "name": "gallium trihydride", "formula": "H3Ga", "spin": "singlet", "starts_relaxed": {"by the learned potential": 16, "by DFT, until clearly higher": 3}, "in_PBE0-D3(BJ)": {"bonds_to_the_centre": [{"ligand": "H", "count": 3, "distances_Å": {"Ga–H": 1.554}, "bond_order": 0.95, "relaxed_force_constant_N_per_m": 228, "ligand's_intrinsic_charge_e": -0.16}], "angles_degrees": {"H–Ga–H": [120]}, "centre's_charge_e": {"intrinsic": 0.47, "Bader": 1.18}, "dipole_moment_D": 0.0, "highest_filled_level_eV": -8.59, "orbital_gap_eV": 6.77, "zero_point_energy_kJ_per_mol": 49.2, "entropy_at_298_K_J_per_mol_K": 218, "strongest_harmonic_infrared_bands_[cm⁻¹,km/mol]": [[732, 157], [766, 275], [1989, 496]], "atoms_Å": "Ga 0.000 0.000 0.000; H 0.301 0.939 -1.200; H 1.107 -0.299 1.048; H -1.408 -0.639 0.152"}}, {"species": "Me2C=CH2", "name": "isobutene", "formula": "C4H8", "smiles": "C=C(C)C", "spin": "singlet"}], "run_times": ["search over shapes, conformers and spins, with the learned potential OrbMol-v2, 3 runs (4 to 16 atoms): 14 to 71 s each on 4 vCPUs (AMD EPYC, Intel Xeon).", "PBE0-D3(BJ) relaxations and vibrations, in the DFT code (16 atoms): 88 s on 8 vCPUs (AMD EPYC).", "single points in four functionals, with PBE0's charges and bond orders, in the DFT code, 2 runs (16 atoms): 72 to 98 s each on 8 vCPUs (AMD EPYC).", "PBE0-D3(BJ) relaxations and vibrations, in the DFT code, 2 runs (4 to 12 atoms): 16 to 41 s each on 4 vCPUs (AMD EPYC).", "single points in four functionals, with PBE0's charges and bond orders, in the DFT code, 2 runs (4 to 12 atoms): 22 to 53 s each on 4 vCPUs (AMD EPYC).", "CCSD(T) in a triple-zeta basis, and MP2 in a quadruple-zeta one, in the DFT code, 2 runs (16 atoms): 83 to 103 s each on 16 vCPUs (AMD EPYC, Intel Xeon).", "CCSD(T) in a triple-zeta basis, and MP2 in a quadruple-zeta one, in the DFT code (4 atoms): 6 s on 4 vCPUs (AMD EPYC).", "CCSD(T) in a triple-zeta basis, and MP2 in a quadruple-zeta one, in the DFT code (12 atoms): 16 s on 8 vCPUs (AMD EPYC).", "search for the saddle point, with the learned potential OrbMol-v2 (16 atoms): 195 s on 4 vCPUs (AMD EPYC).", "PBE0-D3(BJ) saddle search and vibrations, in the DFT code (16 atoms): 217 s on 8 vCPUs (AMD EPYC)."]}